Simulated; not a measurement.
{"formula": "ZnFe2F6", "space_group": "P4_2/mnm", "property": "electric field gradients and quadrupole couplings", "method": {"name": "r²SCAN+U (U = 2.5 eV on Fe)", "program": "dft", "known_error": "In our tests on 74 crystals, none a known magnet or with a U, 83 quadrupole couplings lay typically 10% from the measured ones, but small ones can be far off, and in four salts with nearly degenerate d orbitals Fe's Mössbauer splittings were mostly 1.6 to 3 times too large."}, "notes": ["The gradients are for atoms at rest. Vzz is the tensor's principal value of largest size. A coupling is the size of eQVzz/h, for the isotope's tabulated quadrupole moment Q (Stone, IAEA, INDC(NDS)-0833, 2021). A site's number counts its element's sites in the structure's order.", "The gradients are those of the magnetic state, whose order, uneven filling of the orbitals or slight distortion can give a site a gradient or an asymmetry that the structure's symmetry forbids. Where it makes a site's atoms differ, the largest is given. An NQR line leaves out the hyperfine field of that order, which would split it.", "The remaining notes are on the crystal's structure and ground state.", "In our tests on five chlorides and bromides, the gap in r²SCAN with a U was up to 1.5 eV too narrow. We have tested no fluoride, whose gap may be several eV too narrow.", "r²SCAN+U can choose the wrong magnetic order, or give one to a crystal that really has none."], "caution": "Some of these results are doubtful; see the notes after them.", "values": {"sites": {"Zn": {"Vzz_1e21_V_per_m2": 3.32, "asymmetry": 0.91, "Vzz_axis": "at right angles to c", "isotope": "67Zn", "quadrupole_coupling_size_MHz": 9.78, "highest_NQR_line_MHz": 2.62}, "Fe": {"Vzz_1e21_V_per_m2": 17.3, "asymmetry": 0.25}, "F1": {"Vzz_1e21_V_per_m2": -6.75, "asymmetry": 0.71}, "F2": {"Vzz_1e21_V_per_m2": -6.8, "asymmetry": 0.42}}}, "structure": {"cell": {"a": 4.701, "c": 9.768}, "sites": [["Zn", "2a", 0, 0, 0], ["Fe", "4e", 0, 0, 0.3336], ["F", "4f", 0.2987, 0.2987, 0], ["F", "8j", 0.3022, 0.3022, 0.3373]], "relaxed_in": "r²SCAN+U (U = 2.5 eV on Fe)", "starting_structure": "a calculated one from the Alexandria database"}, "ground_state": {"method": "r²SCAN+U", "program": "dft", "energy_above_hull_meV_per_atom": 4, "magnetic_order": "antiferromagnetic"}, "notes_on_the_results": {"notes": ["Where the asymmetry is near 1, Vzz's sign and axis say little.", "The remaining notes are on the crystal's structure and ground state.", "The electrons with a U may settle in several states, and this is the lowest that a search found in this cell."]}, "run_times": {"this_property": ["r²SCAN+U single point with electric field gradients (18 atoms, 192 k-points, spin-polarised): 72 s on 4 vCPUs (AMD EPYC)."]}}